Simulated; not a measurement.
{"material": "amorphous Ba₂P₂O₇ on 4H-SiC", "family": "amorphous insulators on GaN and silicon carbide", "design": {"channel": "4H-SiC", "host": "P", "guest": "Ba", "share": 0.5, "nitrogen": 0}, "what": "one cell of amorphous Ba₂P₂O₇", "formula": "Ba18O63P18", "method": "Quenched from the melt with the learned potential PET-MAD, which also gave the vibrations, and relaxed with its cell in r²SCAN (our DFT code). The gap with vibrations is from one snapshot, so its difference from the gap at rest is noisy. A gap is at Γ. It passes over one filled level for every 20 anions, and up to as many empty ones that are spread over fewer than ten atoms. The optical permittivity is from r²SCAN in VASP.", "check_against_measurements": {"summary": "Barriers for holes were compared with 18 photoemission values from three groups, mostly of simple oxides on GaN. A change of insulator within one group's values was 0.63 eV off, against 1.03 eV for predicting no change, but among the metal oxides alone it was hardly better than predicting no change. Barriers for electrons failed the same check (1.6 eV off, no better than no change), and oxynitrides, the interface's own dipole and the other properties are unchecked.", "properties": {"barrier for holes": {"bar": "missed, with an error in a change of 0.63 eV, where 0.5 was allowed and predicting no change gives 1.03", "least_change_taken_as_resolved": "0.65 eV"}}, "failed": {"barrier for electrons": "an error in a change of 1.63 eV, against a bar of 0.50 and 1.60 for predicting no change"}}, "known_limit": "Against 12 measured cases on GaN and SiC, ten of this method's conduction edges were within about 0.8 eV, as often high as low. MgO's was about 3 eV too low, and that of an oxide of Al and Ti 1.5 eV too high. So a change in the barrier for electrons between insulators was no better than predicting none.", "caveats": ["By our own rule, a cell is partly crystallised if its cations' strongest Bragg peak is over half a perfect crystal's. Glassy ones have 0.15 to 0.4 of it, and some lie between.", "The hybrid's gaps of these glasses can miss those of real films by about 2 eV either way. Silica's is 9.9 eV against a measured 8.9 (Afanas'ev and Stesmans, 2000), and MgO's barriers on GaN are 2.3 eV for holes and 0.1 for electrons, against a measured 1.2 and 2.8 (Supardan and colleagues, 2019)."], "quench_ps": 14.1, "partly_crystallised": false, "density_g_cm3": 3.733, "optical_permittivity_zz": 2.495, "gap_ev": {"r2scan": 4.892, "hse06": 5.832, "dielectric_dependent_pbe0": 8.02, "dielectric_dependent_pbe0_with_vibrations": 7.616}, "cations": {"Ba": {"anions_around": 7.167, "median_bond_angstrom": 2.76}, "P": {"anions_around": 4.0, "median_bond_angstrom": 1.524}}, "largest_force_left_ev_angstrom": 0.036, "structure_from_learned_potential": {"lattice_angstrom": [[12.196, 0.0, 0.0], [0.0, 12.196, 0.0], [0.0, 0.0, 12.196]], "sites_fractional": [["O", 0.877, 0.3873, 0.3891], ["Ba", 0.3882, 0.8742, 0.816], ["Ba", 0.4606, 0.7682, 0.1599], ["Ba", 0.494, 0.4142, 0.1079], ["O", 0.163, 0.7409, 0.6348], ["O", 0.4339, 0.0963, 0.8559], ["O", 0.8661, 0.7213, 0.1316], ["Ba", 0.0162, 0.8863, 0.1141], ["Ba", 0.1035, 0.9368, 0.5562], ["P", 0.8748, 0.3799, 0.5113], ["O", 0.5855, 0.9477, 0.2028], ["O", 0.2184, 0.0184, 0.7001], ["Ba", 0.7107, 0.2437, 0.3515], ["P", 0.0082, 0.3507, 0.0033], ["O", 0.7668, 0.4757, 0.0285], ["O", 0.816, 0.2821, 0.5558], ["O", 0.8277, 0.5003, 0.7645], ["O", 0.3758, 0.9673, 0.0621], ["P", 0.4581, 0.3011, 0.4141], ["O", 0.9106, 0.7911, 0.5088], ["P", 0.9071, 0.8735, 0.8217], ["Ba", 0.9817, 0.6367, 0.6578], ["O", 0.3138, 0.2635, 0.8436], ["O", 0.9989, 0.3881, 0.5504], ["O", 0.116, 0.464, 0.2406], ["P", 0.943, 0.7489, 0.3956], ["O", 0.0858, 0.4464, 0.7226], ["P", 0.4651, 0.6212, 0.9177], ["O", 0.3692, 0.6966, 0.9501], ["Ba", 0.2193, 0.4594, 0.8935], ["O", 0.1863, 0.0185, 0.1367], ["O", 0.3703, 0.7384, 0.6527], ["P", 0.5283, 0.5267, 0.3556], ["O", 0.612, 0.8999, 0.906], ["O", 0.1923, 0.2752, 0.2628], ["O", 0.5331, 0.6712, 0.8234], ["O", 0.668, 0.72, 0.198], ["Ba", 0.5969, 0.0809, 0.0223], ["O", 0.6833, 0.2887, 0.9884], ["O", 0.9893, 0.6338, 0.3995], ["O", 0.8853, 0.3061, 0.988], ["O", 0.7878, 0.8926, 0.2041], ["P", 0.6688, 0.9445, 0.8032], ["O", 0.3434, 0.2611, 0.4451], ["O", 0.0119, 0.4735, 0.0025], ["O", 0.8215, 0.4906, 0.5581], ["Ba", 0.2012, 0.428, 0.4335], ["O", 0.5414, 0.6067, 0.0185], ["O", 0.7341, 0.0879, 0.2024], ["Ba", 0.9079, 0.5148, 0.2207], ["O", 0.3027, 0.9979, 0.4635], ["O", 0.9314, 0.7517, 0.8366], ["P", 0.1569, 0.3616, 0.1811], ["O", 0.7077, 0.6285, 0.6547], ["O", 0.9212, 0.9394, 0.9271], ["O", 0.1661, 0.2892, 0.6135], ["O", 0.2735, 0.7933, 0.4752], ["O", 0.261, 0.1146, 0.9726], ["O", 0.7074, 0.0624, 0.8211], ["Ba", 0.7735, 0.2611, 0.7721], ["O", 0.5552, 0.6075, 0.4458], ["O", 0.8192, 0.7321, 0.3341], ["O", 0.0047, 0.8315, 0.3264], ["O", 0.7772, 0.8673, 0.7885], ["O", 0.0431, 0.3112, 0.1242], ["P", 0.6942, 0.9815, 0.2534], ["P", 0.2576, 0.9963, 0.0361], ["P", 0.2723, 0.7126, 0.581], ["P", 0.0637, 0.3393, 0.6629], ["O", 0.7852, 0.3285, 0.1684], ["Ba", 0.6627, 0.8096, 0.5194], ["P", 0.7808, 0.7625, 0.2125], ["O", 0.6578, 0.4255, 0.6745], ["Ba", 0.3289, 0.1074, 0.2706], ["O", 0.2778, 0.5942, 0.5421], ["Ba", 0.7367, 0.6596, 0.9197], ["O", 0.2411, 0.3859, 0.0931], ["Ba", 0.3518, 0.1501, 0.6387], ["O", 0.0774, 0.291, 0.9224], ["O", 0.9662, 0.9269, 0.7261], ["Ba", 0.4818, 0.5506, 0.6468], ["O", 0.4523, 0.5693, 0.2659], ["O", 0.6024, 0.9249, 0.7002], ["O", 0.3475, 0.879, 0.3047], ["O", 0.4686, 0.8717, 0.4758], ["O", 0.4239, 0.5065, 0.8814], ["O", 0.9858, 0.2583, 0.7146], ["P", 0.366, 0.1804, 0.9194], ["O", 0.1979, 0.9192, 0.9587], ["O", 0.544, 0.2639, 0.4949], ["O", 0.4853, 0.2682, 0.2952], ["P", 0.7718, 0.3533, 0.0482], ["P", 0.7468, 0.5116, 0.6701], ["Ba", 0.0853, 0.0884, 0.8316], ["O", 0.7021, 0.9769, 0.3764], ["O", 0.4463, 0.4338, 0.4214], ["O", 0.4291, 0.2244, 0.018], ["O", 0.6213, 0.4584, 0.3097], ["P", 0.357, 0.8889, 0.4282]]}, "structure_after_r2scan": {"lattice_angstrom": [[12.318, 0.171, 0.082], [0.171, 11.847, 0.037], [0.082, 0.037, 12.309]], "sites_fractional": [["O", 0.8905, 0.3808, 0.3934], ["Ba", 0.3877, 0.8686, 0.8073], ["Ba", 0.4611, 0.7642, 0.1613], ["Ba", 0.5, 0.4088, 0.1042], ["O", 0.1507, 0.7349, 0.6193], ["O", 0.4322, 0.0896, 0.8557], ["O", 0.8699, 0.7269, 0.1319], ["Ba", 0.0092, 0.8972, 0.1115], ["Ba", 0.0987, 0.9423, 0.5522], ["P", 0.8816, 0.3774, 0.5144], ["O", 0.5771, 0.9527, 0.1928], ["O", 0.2252, 0.0056, 0.6973], ["Ba", 0.7163, 0.2454, 0.3574], ["P", 0.0126, 0.3525, 0.0057], ["O", 0.7689, 0.4789, 0.0317], ["O", 0.8287, 0.2755, 0.5605], ["O", 0.8211, 0.5066, 0.7583], ["O", 0.3735, 0.9515, 0.0574], ["P", 0.4617, 0.2985, 0.4142], ["O", 0.8947, 0.8022, 0.5039], ["P", 0.9116, 0.8748, 0.8218], ["Ba", 0.9711, 0.6429, 0.6541], ["O", 0.3101, 0.2623, 0.8439], ["O", 0.0007, 0.3952, 0.5586], ["O", 0.1169, 0.4657, 0.2399], ["P", 0.9313, 0.757, 0.3935], ["O", 0.0914, 0.4517, 0.7245], ["P", 0.4625, 0.6127, 0.9147], ["O", 0.3601, 0.6839, 0.9442], ["Ba", 0.2204, 0.4709, 0.8957], ["O", 0.1919, 0.0101, 0.1419], ["O", 0.3518, 0.7208, 0.6607], ["P", 0.5305, 0.5279, 0.36], ["O", 0.6275, 0.8901, 0.9041], ["O", 0.1984, 0.2713, 0.2583], ["O", 0.5264, 0.6653, 0.8197], ["O", 0.671, 0.7194, 0.187], ["Ba", 0.5991, 0.0807, 0.012], ["O", 0.6921, 0.2874, 0.9947], ["O", 0.9808, 0.6389, 0.4004], ["O", 0.8921, 0.3053, 0.9928], ["O", 0.7787, 0.9003, 0.1996], ["P", 0.6744, 0.9412, 0.7993], ["O", 0.3479, 0.2588, 0.4419], ["O", 0.0116, 0.4788, 0.0067], ["O", 0.8182, 0.4899, 0.5542], ["Ba", 0.1965, 0.4214, 0.4314], ["O", 0.538, 0.6067, 0.0149], ["O", 0.7178, 0.0991, 0.1983], ["Ba", 0.9087, 0.5147, 0.2245], ["O", 0.2822, 0.0068, 0.449], ["O", 0.9344, 0.75, 0.8443], ["P", 0.16, 0.3615, 0.1789], ["O", 0.6948, 0.6297, 0.6445], ["O", 0.9172, 0.9488, 0.9224], ["O", 0.1682, 0.2865, 0.6151], ["O", 0.2789, 0.7987, 0.4809], ["O", 0.2614, 0.1105, 0.9754], ["O", 0.7025, 0.0646, 0.8157], ["Ba", 0.7832, 0.262, 0.7783], ["O", 0.5428, 0.6189, 0.4448], ["O", 0.8112, 0.7371, 0.33], ["O", 0.992, 0.8407, 0.3238], ["O", 0.7871, 0.8704, 0.7776], ["O", 0.0486, 0.3097, 0.1247], ["P", 0.6806, 0.9886, 0.2465], ["P", 0.2565, 0.9882, 0.0373], ["P", 0.2645, 0.7058, 0.5771], ["P", 0.0686, 0.3422, 0.6671], ["O", 0.7916, 0.3288, 0.1721], ["Ba", 0.6461, 0.8149, 0.5142], ["P", 0.7789, 0.7664, 0.2076], ["O", 0.6602, 0.4199, 0.6727], ["Ba", 0.3441, 0.1033, 0.2619], ["O", 0.2764, 0.589, 0.5287], ["Ba", 0.7316, 0.6651, 0.9206], ["O", 0.2418, 0.3887, 0.0907], ["Ba", 0.3594, 0.1356, 0.6313], ["O", 0.0825, 0.2932, 0.9237], ["O", 0.977, 0.9228, 0.7279], ["Ba", 0.4774, 0.539, 0.6445], ["O", 0.4616, 0.5632, 0.263], ["O", 0.6055, 0.9195, 0.7018], ["O", 0.4009, 0.8786, 0.3366], ["O", 0.4442, 0.9111, 0.5367], ["O", 0.4319, 0.4911, 0.8844], ["O", 0.992, 0.2615, 0.7208], ["P", 0.3635, 0.177, 0.9188], ["O", 0.1924, 0.9155, 0.9615], ["O", 0.5442, 0.255, 0.4948], ["O", 0.4923, 0.2699, 0.2958], ["P", 0.7782, 0.3534, 0.0529], ["P", 0.7417, 0.5127, 0.6645], ["Ba", 0.0963, 0.0865, 0.8293], ["O", 0.6829, 0.9823, 0.3686], ["O", 0.4505, 0.4348, 0.4258], ["O", 0.4266, 0.221, 0.0151], ["O", 0.6317, 0.4607, 0.3281], ["P", 0.3591, 0.9019, 0.4504]]}, "run_times": ["r²SCAN and HSE06 on the channel's crystal in our DFT code (8 atoms): 8 s on 16 vCPUs (Intel Xeon).", "melt, quench and vibrations of the glass with PET-MAD, 6 runs (99 atoms): 2,011 to 3,198 s each on 4 vCPUs (AMD EPYC).", "r²SCAN relaxation of the glass in our DFT code, 6 runs (99 atoms): 375 to 637 s each on 16 vCPUs (AMD EPYC, Intel Xeon).", "levels of the glass in our DFT code, once with HSE06 and twice with dielectric-dependent PBE0, 6 runs (99 atoms): 224 to 666 s each on 16 vCPUs (AMD EPYC, Intel Xeon).", "melt and quench of the insulator on the channel with PET-MAD, 10 runs (279 atoms): 1,314 to 1,644 s each on 16 vCPUs (AMD EPYC).", "r²SCAN relaxation of the stack in our DFT code, 10 runs (375 atoms): 294 to 731 s each on 16 vCPUs (Intel Xeon)."]}